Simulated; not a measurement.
{"formula": "CaBi7Ti6O24", "space_group": "P1", "property": "refractive index and optical absorption", "method": {"name": "r²SCAN by independent particles, moved to HSE06's gap, without excitons, local fields, phonons or spin–orbit coupling", "program": "dft", "known_error": "We have no test on magnets, and in our tests on 54 other crystals with direct gaps over 1.2 eV, it missed the refractive index measured below the gap by 3% on average."}, "notes": ["In a magnet one shift for all transitions is crude, and those within an ion's own shell, which colour many such crystals, are missing. If p, d or f levels of Bi form a band edge, spin–orbit coupling mixes them, which can brighten a weak or forbidden transition, though not one that parity forbids, and can shrink the spread between polarisations.", "The onsets share the error of HSE06's gap. We have no test on such magnets, and in our tests on 44 magnetic insulators of 3d metals HSE06 missed the measured gap by 0.7 eV on average.", "Coordinates of k are in the reciprocal axes of the conventional cell.", "The remaining notes are on the crystal's structure and ground state.", "r²SCAN can choose the wrong magnetic order, or give one to a crystal that really has none."], "caution": "The crystal's structure or ground state is in some doubt; see the notes after the results.", "structure": {"cell": {"a": 5.364, "b": 5.423, "c": 16.91, "alpha": 99.22, "beta": 90.02, "gamma": 89.84}, "sites": [["Ca", "1a", -0.0047, -0.0007, -0.0008], ["Bi", "1a", 0.0006, 0.1613, 0.2616], ["Bi", "1a", 0.0298, 0.3049, 0.5589], ["Bi", "1a", 0.4972, 0.8056, 0.5588], ["Bi", "1a", 0.5259, 0.5089, 0.9928], ["Bi", "1a", 0.5232, 0.6638, 0.2613], ["Bi", "1a", 0.5367, 0.3996, 0.7137], ["Bi", "1a", 0.9917, 0.8965, 0.7126], ["Ti", "1a", 0.0186, 0.6785, 0.3873], ["Ti", "1a", 0.021, 0.3992, 0.8744], ["Ti", "1a", 0.0219, 0.535, 0.1185], ["Ti", "1a", 0.4959, 0.9074, 0.875], ["Ti", "1a", 0.4968, 0.0351, 0.1177], ["Ti", "1a", 0.5078, 0.1796, 0.3876], ["O", "1a", 0.0536, 0.7311, 0.4901], ["O", "1a", 0.1128, 0.4319, 0.0045], ["O", "1a", 0.2028, 0.0837, 0.8726], ["O", "1a", 0.2042, 0.2142, 0.1338], ["O", "1a", 0.2531, 0.9118, 0.3503], ["O", "1a", 0.2549, 0.0791, 0.6317], ["O", "1a", 0.2707, 0.5799, 0.6317], ["O", "1a", 0.2752, 0.4123, 0.3501], ["O", "1a", 0.3049, 0.7234, 0.1384], ["O", "1a", 0.3165, 0.5821, 0.8736], ["O", "1a", 0.4244, 0.9135, 0.0042], ["O", "1a", 0.4712, 0.2297, 0.4905], ["O", "1a", 0.5832, 0.8394, 0.7706], ["O", "1a", 0.5849, 0.0545, 0.2311], ["O", "1a", 0.7381, 0.8813, 0.3658], ["O", "1a", 0.7152, 0.1869, 0.9111], ["O", "1a", 0.7121, 0.2815, 0.0914], ["O", "1a", 0.7558, 0.0777, 0.6319], ["O", "1a", 0.77, 0.5782, 0.6321], ["O", "1a", 0.7941, 0.675, 0.9124], ["O", "1a", 0.7897, 0.3803, 0.3672], ["O", "1a", 0.7963, 0.7727, 0.0937], ["O", "1a", 0.9401, 0.5485, 0.2323], ["O", "1a", 0.9425, 0.343, 0.7694]], "relaxed_in": "r²SCAN", "starting_structure": "a guess, made by putting other elements into another crystal's structure, and relaxing or resizing it with learned potentials"}, "values": {"refractive_index_at_long_wavelengths": 2.47, "electronic_permittivity": 6.11, "refractive_index_at_589_nm": 2.64, "refractive_index_at_589_nm_by_polarisation": {"at 45° from b": 2.56, "at 35° from c": 2.61, "at 35° from a": 2.74}, "birefringence_at_long_wavelengths": 0.087, "birefringence_at_589_nm": 0.176, "abbe_number": null, "onset_of_direct_absorption_at_1_per_μm_eV": 1.54, "onset_above_band_gap_eV": 0.69, "onset_of_direct_absorption_at_10_per_μm_eV": 4.19, "direct_absorption_at_589_nm_per_μm": 3.0, "efficiency_of_an_ideal_solar_cell_0.5_μm_thick_by_direct_absorption_percent": 13.9}, "ground_state": {"method": "r²SCAN", "program": "dft", "energy_above_hull_meV_per_atom": 15, "magnetic_order": "ferromagnetic", "kind_of_order_is_decided_in_this_method": false}, "notes_on_the_results": {"notes": ["Every transition is moved up by 0.68 eV, which makes the least direct gap 1.47 eV, as in HSE06. The band gap in HSE06 is 0.85 eV, and without a phonon or the flip of a spin nothing is absorbed between the two.", "The transition across r²SCAN's least direct gap, at the zone-boundary point k = (0, 0, 0.5), is forbidden or nearly so: its Kane energy 2|p|²/m is under 0.01 eV. The first transition at that point whose mean Kane energy is 1 eV or more lies 2.92 eV higher.", "Some polarisation reaches 1 per μm at 1.51 eV, and at 1.62 eV all of them do, a spread of 0.11 eV. The first polarisation lies at 21° from a and the last along b, 87° apart.", "Up to 8 eV, the mean ε₂, smoothed by 0.1 eV, has peaks of 1.2 at 1.7 eV, 1.6 at 2.4 eV and 7.6 at 5.6 eV.", "Light of 589 nm lies above the direct gap, so the index there is the real part of a complex one, which we haven't tested and which can change fast with the wavelength. The mean index doesn't rise from 656 nm to 486, where it is 2.49 and 2.44, so it has no Abbe number.", "Sunlight (AM1.5G) offers 52.2 mA/cm² above the band gap of 0.85 eV, of which a film 500 nm thick on a mirror, with no reflection at its front, absorbs 27.5 by direct transitions. With only the radiative loss of a perfect absorber with that gap, a film's efficiency would be 13.9%.", "The remaining notes are on the crystal's structure and ground state.", "The magnetic order is undecided, since the lowest states are too close to rank with confidence.", "The gap depends on the order: in r²SCAN and on the same k-points, another state, with opposed spins and no net moment, has a gap that is 0.18 eV wider.", "The ground state's band edges weren't searched for again with spin–orbit coupling, so its gap with that may be too wide.", "In r²SCAN, a gap as narrow as this crystal's is often half the real one, or less."]}, "run_times": {"this_property": ["HSE06 single point with band energies (38 atoms, 16 k-points, bands at 7 k-points, spin-polarised): 1.9 min on 32 vCPUs (AMD EPYC).", "PBEsol+U single point (38 atoms, 9 k-points, spin-polarised): 30 s on 4 vCPUs (AMD EPYC).", "HSE06 single point (38 atoms, 16 k-points, spin-polarised): 3.0 min on 16 vCPUs (AMD EPYC).", "r²SCAN single point with independent-particle optics (38 atoms, 96 k-points, 308 bands, k·p interpolation between the k-points, spin-polarised): 7.7 min on 16 vCPUs (AMD EPYC).", "r²SCAN single point with independent-particle optics (38 atoms, 96 k-points, 1 k-point for the optics, 83 empty bands, spin-polarised): 4.5 min on 16 vCPUs (AMD EPYC).", "Together these used 5.1 vCPU-hours."]}}